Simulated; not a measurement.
{"formula": "Rb2HfO3", "space_group": "Cmcm", "property": "band gap", "method": {"name": "HSE06, without phonons or spin–orbit coupling, but for the values that name the coupling", "program": "dft", "known_error": "In our tests on crystals other than halides to which it gave 4 to 6 eV, HSE06 missed 14 measured band gaps by 0.4 eV on average, nearly always too narrow, and 28 edges of absorption by as much, either way."}, "notes": ["The change that spin–orbit coupling makes to the gap is from HSE06 made self-consistent with it.", "Coordinates of k are in the reciprocal axes of the conventional cell."], "values": {"band_gap_eV": 5.05, "gap_type": "indirect, but nearly direct", "valence_top_at": "zone-boundary point k = (1, 0, 0)", "conduction_bottom_at": "Γ", "least_direct_gap_eV": 5.08, "least_direct_gap_at": "Γ", "band_gap_with_spin_orbit_eV": 5.04, "gap_type_with_spin_orbit": "indirect", "least_direct_gap_with_spin_orbit_eV": 5.08}, "structure": {"cell": {"a": 10.738, "b": 7.4, "c": 5.834}, "sites": [["Rb", "8g", 0.1623, 0.1419, 0.25], ["Hf", "4c", 0, 0.5859, 0.25], ["O", "4c", 0, 0.8429, 0.25], ["O", "8e", 0.3759, 0, 0]], "relaxed_in": "r²SCAN", "starting_structure": "a calculated one, made by putting other elements into a structure from the Materials Project or the Crystallography Open Database and relaxing it with the learned potential PET-OMat"}, "ground_state": {"method": "r²SCAN", "program": "dft", "energy_above_hull_meV_per_atom": 0, "band_gap_eV": 4.22, "band_gap_with_spin_orbit_eV": 4.22, "magnetic_order": "none"}, "run_times": {"this_property": ["HSE06 single point with band energies, 2 runs (12 atoms): 10 s (3×3×3 k-mesh, bands at 1 k-point) and 13 s (36 k-points, bands at 4 k-points) on 16 vCPUs (AMD EPYC).", "HSE06+SOC single point with band energies (12 atoms, 3×3×3 k-mesh, bands at 1 k-point): 43 s on 16 vCPUs (AMD EPYC).", "Together these used 18 vCPU-minutes."]}}